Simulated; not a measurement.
{"title": "On β-ZrF₄(100), one Zr atom takes 3 CH₃ in exchange for the surface's halide", "sort": "ligand exchange", "process": "A model of a step in thermal atomic layer etching. Materials and reagents are varied systematically, so this pair needn't be a known or workable etch.", "surface": "β-ZrF₄(100). The reacting atom is one of the top Zr atoms, chosen for its low coordination. It starts with 6 F as neighbours, of which 1 F is terminal.", "notation": "Each energy is that of its equation's right side less the left, so it's negative where energy is released. What isn't in square brackets is a gas.", "series": [{"series": "On fluorides and fluorinated surfaces, a metal atom takes 3 CH₃ in exchange for the surface's halide", "what_changes": "the surface", "here": "β-ZrF₄(100)"}, {"series": "On surfaces of ZrF₄, a metal atom takes 3 CH₃ in exchange for the surface's halide", "what_changes": "the face or the site", "here": "β-ZrF₄(100)"}, {"series": "On β-ZrF₄(100), one Zr atom takes 3 of an anionic ligand in exchange for the surface's halide", "what_changes": "the ligand", "here": "CH₃"}, {"series": "On β-ZrF₄(100), one Zr atom takes one CH₃ after another", "what_changes": "their number", "here": 3}], "method": {"slab": "The slab was cut from the crystal, at r²SCAN+rVV10's lattice, as a stoichiometric and nonpolar one whose ending the learned potential PET-MAD chose. Both its sides were relaxed in r²SCAN+rVV10 before its lowest atoms were held. For this record DFT relaxed all but the 54 held atoms of the slab's 160 (Zr₃₂F₁₂₈), in a periodic cell of 12.59 by 12.59 Å at 75° (1.54 nm²) that is 32.5 Å high.", "dft": "Plane-wave PAW DFT in our DFT code, with a cutoff of 570 eV (around which the plane waves fade out), the Γ point alone, Gaussian smearing of 0.02 eV and a dipole correction. Each gas is one molecule in a box, at the same cutoff. Structures were converged on r²SCAN+rVV10's own forces, to 0.03 eV/Å unless a doubt says otherwise, by our optimiser, in which a learned potential only chooses the next point. Each energy is then a single point with a search for lower electronic states, magnetic ones included. The values in HSE06-D3(BJ), rev-vdW-DF2, RPBE and ωB97M-V are such single points on r²SCAN+rVV10's structures, and not those methods' own minima or saddles. RPBE has no dispersion term, so can put a state that dispersion binds, as it does a large adsorbed molecule, far too high.", "search": "Each changed surface was searched with the potential PET-MAD-S 1.6, learned from r²SCAN without spin, with D3(BJ) added, in 432 to 480 relaxations from random starts, short hot dynamics, ligands placed anew and hops of anions. Only forms in which every ligand is whole and bonded to the reacting atom, and no other metal atom has moved by over 1.6 Å, were counted. Those counts include a deeper search, from new starts and with more moves of anions, for the surface with 2 CH₃ on its Zr atom and 2 F fewer, the surface with 3 CH₃ on its Zr atom and 3 F fewer and the surface without its Zr atom and 4 F. The vacancy was also searched without the limit on moves, which gained 0.1 eV at most. Molecules' shapes and spins were searched with the learned potential OrbMol-v2. DFT relaxed the lowest one or few of each, and its own lowest is given. A lower form may exist.", "crystal": "The bulk crystal is ZrF₄ in the space group C2/c, relaxed in r²SCAN+rVV10, with a 3×3×4 mesh of k-points."}, "known_errors": ["This sort missed our check against the temperatures at which chlorosilanes and TiCl₄ begin to etch fluoride powders, which tests only an order. Over 17 cases, the energy of an atom's whole removal from one flat face in r²SCAN+rVV10 put 28 of 38 like pairs (74%) in the measured order, where the mark was 75% and chance gives 50%. Those cases rest on seven slabs, and no other ligand or sort of surface was tested.", "A search with twice the effort and another seed led DFT to a form of one of the changed surfaces over 0.1 eV lower in 11 of 46 repeated cases (by up to 1.33 eV). Those repeats were made without any deeper search. On halides, slabs with 1.5 to 2.1 times the atoms changed 12 cases' energies by 0.076 eV on average (2.1% of their mean size), and by at most 0.22. VASP, on the same structures and where it found the same total moments, changed 26 cases' energies by 0.035 eV on average (1.3% of their mean size), and by at most 0.18. A finer k-mesh changed 24 cases' energies by 0.007 eV on average (0.2% of their mean size), and by at most 0.08.", "With two or more ligands on the atom, one search alone can miss a far lower form. ", "Molecules and crystals passed our check of the changes between like cases, against measured or tabulated enthalpies, which include the vibrations that these energies lack. r²SCAN+rVV10's mean errors, with their shares of the enthalpies' mean size, were 0.17 eV (5%) for 19 sublimations of halides, 0.10 eV (9%) for 13 gaseous dimers and adducts, 0.31 eV (33%) for 9 gas reactions that each exchange two to four F for Cl (half of it from InF₃ alone) and 0.33 eV (35%) for 4 reactions that form gaseous acetylacetonates. In the first two groups its values mostly lie above the enthalpies. On r²SCAN+rVV10's structures the four shares were 4, 8, 50 and 52% in HSE06-D3(BJ); 11, 10, 39 and 46% in rev-vdW-DF2; 43, 42, 41 and 53% in RPBE; 4, 5, 35 and 24% in ωB97M-V.", "Energies are electronic ones, extrapolated to no smearing, with no zero-point, thermal or entropy terms and no spin–orbit coupling. They hold for this slab and coverage, and the slab's size wasn't varied for this case.", "These are differences between minima. No barrier was calculated, nor any decomposition of the ligands, and each gas is the one written molecule, though some would condense or form larger ones."], "values": [{"quantity": "energy to take up the last ligand from its acid", "definition": "[the surface with 2 CH₃ on its Zr atom and 2 F fewer] + CH₄ → [the surface with 3 CH₃ on its Zr atom and 3 F fewer] + HF", "eV": {"r²SCAN+rVV10": 3.13, "HSE06-D3(BJ)": 2.96, "rev-vdW-DF2": 3.04, "RPBE": 3.21, "ωB97M-V": 3.06}, "agreement": "The 4 methods with dispersion agree on the sign, and span 0.17 eV, or 5% of r²SCAN+rVV10's value. RPBE, without dispersion, has the same sign as r²SCAN+rVV10."}, {"quantity": "energy for the atom to leave with its ligands", "definition": "[the surface with 3 CH₃ on its Zr atom and 3 F fewer] → [the surface without its Zr atom and 4 F] + ZrF(CH₃)₃", "eV": {"r²SCAN+rVV10": 2.72, "HSE06-D3(BJ)": 2.46, "rev-vdW-DF2": 1.88, "RPBE": -0.48, "ωB97M-V": 2.82}, "agreement": "The 4 methods with dispersion agree on the sign, and span 0.94 eV, or 35% of r²SCAN+rVV10's value. RPBE, without dispersion, has the opposite sign to r²SCAN+rVV10."}, {"quantity": "energy for the atom to leave as its plain halide", "definition": "[the starting surface] → [the surface without its Zr atom and 4 F] + ZrF₄", "eV": {"r²SCAN+rVV10": 3.45, "HSE06-D3(BJ)": 3.1, "rev-vdW-DF2": 2.56, "RPBE": 0.65, "ωB97M-V": 3.49}, "agreement": "The 4 methods with dispersion agree on the sign, and span 0.93 eV, or 27% of r²SCAN+rVV10's value. RPBE, without dispersion, has the same sign as r²SCAN+rVV10."}, {"quantity": "energy of the whole removal from this site", "definition": "[the starting surface] + 3 CH₄ → [the surface without its Zr atom and 4 F] + ZrF(CH₃)₃ + 3 HF", "eV": {"r²SCAN+rVV10": 10.89, "HSE06-D3(BJ)": 10.16, "rev-vdW-DF2": 9.86, "RPBE": 7.9, "ωB97M-V": 10.77}, "agreement": "The 4 methods with dispersion agree on the sign, and span 1.03 eV, or 9% of r²SCAN+rVV10's value. RPBE, without dispersion, has the same sign as r²SCAN+rVV10."}, {"quantity": "energy of the whole removal from the bulk crystal", "definition": "[one Zr atom's share of the bulk crystal] + 3 CH₄ → ZrF(CH₃)₃ + 3 HF", "eV": {"r²SCAN+rVV10": 10.03, "HSE06-D3(BJ)": 9.35, "rev-vdW-DF2": 9.18, "RPBE": 7.63, "ωB97M-V": 9.9}, "agreement": "The 4 methods with dispersion agree on the sign, and span 0.85 eV, or 8% of r²SCAN+rVV10's value. RPBE, without dispersion, has the same sign as r²SCAN+rVV10."}, {"quantity": "energy to take up the last ligand from another reagent", "definition": "[the surface with 2 CH₃ on its Zr atom and 2 F fewer] + Al(CH₃)₃ → [the surface with 3 CH₃ on its Zr atom and 3 F fewer] + AlF(CH₃)₂", "eV": {"r²SCAN+rVV10": 0.96, "HSE06-D3(BJ)": 0.93, "rev-vdW-DF2": 0.94, "RPBE": 1.15, "ωB97M-V": 0.95}, "agreement": "The 4 methods with dispersion agree on the sign, and span 0.03 eV, or 3% of r²SCAN+rVV10's value. RPBE, without dispersion, has the same sign as r²SCAN+rVV10."}, {"quantity": "energy of the whole removal from this site by that reagent", "definition": "[the starting surface] + 3 Al(CH₃)₃ → [the surface without its Zr atom and 4 F] + ZrF(CH₃)₃ + 3 AlF(CH₃)₂", "eV": {"r²SCAN+rVV10": 4.37, "HSE06-D3(BJ)": 4.05, "rev-vdW-DF2": 3.55, "RPBE": 1.72, "ωB97M-V": 4.43}, "agreement": "The 4 methods with dispersion agree on the sign, and span 0.88 eV, or 20% of r²SCAN+rVV10's value. RPBE, without dispersion, has the same sign as r²SCAN+rVV10."}], "notes": ["In the search for the surface with 2 CH₃ on its Zr atom and 2 F fewer, the learned potential met a form 2.93 eV below its own lowest, in which a ligand broke up or bonded to another atom than a metal's, and which DFT didn't calculate. That potential is unreliable where electrons pass to such a metal: it put a hydride on ZrF₄ 2.2 eV lower with its H moved to an F, which in r²SCAN+rVV10 is 2.7 eV higher.", "With 2 CH₃, a form with a ligand on a neighbouring atom may lie lower.", "In the search for the surface with 3 CH₃ on its Zr atom and 3 F fewer, the learned potential met a form 3.48 eV below its own lowest, in which a ligand broke up or bonded to another atom than a metal's, and which DFT didn't calculate. That potential is unreliable where electrons pass to such a metal: it put a hydride on ZrF₄ 2.2 eV lower with its H moved to an F, which in r²SCAN+rVV10 is 2.7 eV higher.", "With 3 CH₃, a form with a ligand on a neighbouring atom may lie lower.", "With 3 CH₃, a ligand is mainly bonded to a neighbouring Zr atom."], "states": {"about": "All of these are r²SCAN+rVV10's, unless a key names another method. An atom's number is its place in the cell, and a bonded neighbour is any atom within about 1.3 times the sum of the covalent radii. A slab's gap and edges are those of the whole thin slab at its k-points, surface states and underside included, so they aren't the material's own. Where a molecule has no bound empty level, its LUMO is a state of its box. The dipole is the whole cell's, and is positive where its positive end is on top. Numbers differ from state to state. Positions are those of the reacting atom, its ligands and their bonded neighbours, or of the atoms around a vacancy, with the vacuum along +z.", "each": [{"state": "the starting surface", "formula": "Zr₃₂F₁₂₈", "bonded_neighbours_Å": {"Zr25": "F143 1.87, F133 2.02, F110 2.03, F119 2.04, F124 2.05, F116 2.12"}, "bonds_that_tie_it_to_the_surface_Å": {"Zr25": [2.02, 2.03, 2.04, 2.05, 2.12]}, "bader_charges_e": {"Zr25": 2.88}, "gap_eV": {"r²SCAN+rVV10": 5.56, "HSE06-D3(BJ)": 7.06}, "band_edges_from_the_vacuum_eV": {"r²SCAN+rVV10": {"highest_filled": -10.82, "lowest_empty": -5.26}, "HSE06-D3(BJ)": {"highest_filled": -11.98, "lowest_empty": -4.92}}, "dipole_e_Å": 0.01, "positions_Å": "Zr25 15.18 11.83 17.91; F110 17.09 11.22 18.23; F116 15.98 12.85 16.23; F119 13.26 11.81 17.20; F124 15.23 10.32 16.52; F133 14.82 13.74 18.44; F143 14.66 11.03 19.52"}, {"state": "the surface with 2 CH₃ on its Zr atom and 2 F fewer", "formula": "Zr₃₂C₂H₆F₁₂₆", "other_starts_relaxed_by_dft_lie_higher_by_eV": [0.3, 0.48, 0.6], "bonded_neighbours_Å": {"Zr25": "F124 2.15, F119 2.16, F110 2.22, F143 2.26, F116 2.30, C163 2.19, C159 2.23"}, "bonds_that_tie_it_to_the_surface_Å": {"Zr25": [2.15, 2.16, 2.22, 2.26, 2.3]}, "ligands'_bonds_to_metal_atoms_Å": ["CH₃: C159–Zr25 2.23", "CH₃: C163–Zr25 2.19"], "rise_from_its_starting_place_Å": 0.15, "bader_charges_e": {"Zr25": 2.59, "C159": -0.47, "C163": -0.53, "sum over the ligands": -0.97}, "gap_eV": {"r²SCAN+rVV10": 2.35, "HSE06-D3(BJ)": 3.37}, "dipole_e_Å": 0.25}, {"state": "the surface with 3 CH₃ on its Zr atom and 3 F fewer", "formula": "Zr₃₂C₃H₉F₁₂₅", "other_starts_relaxed_by_dft_lie_higher_by_eV": [0.1, 0.26, 0.56], "bonded_neighbours_Å": {"Zr25": "F123 2.12, F118 2.15, F142 2.22, F115 2.28, C162 2.21, C158 2.25, C166 2.69, H167 2.31"}, "bonds_that_tie_it_to_the_surface_Å": {"Zr25": [2.12, 2.15, 2.22, 2.28]}, "ligands'_bonds_to_metal_atoms_Å": ["CH₃: C158–Zr25 2.25", "CH₃: C162–Zr25 2.21", "CH₃: C166–Zr21 2.28, C166–Zr25 2.69"], "rise_from_its_starting_place_Å": 0.16, "bader_charges_e": {"Zr25": 2.55, "C158": -0.48, "C162": -0.51, "C166": -0.59, "sum over the ligands": -1.52}, "gap_eV": {"r²SCAN+rVV10": 2.47, "HSE06-D3(BJ)": 3.49}, "band_edges_from_the_vacuum_eV": {"r²SCAN+rVV10": {"highest_filled": -7.28, "lowest_empty": -4.81}, "HSE06-D3(BJ)": {"highest_filled": -7.94, "lowest_empty": -4.45}}, "dipole_e_Å": 0.39, "positions_Å": "Zr21 18.74 9.61 17.96; Zr25 15.15 11.86 18.06; F115 15.85 13.01 16.22; F118 13.21 11.68 17.15; F123 15.39 10.43 16.51; F142 14.05 13.78 18.20; C158 16.67 13.24 18.99; H159 16.71 14.21 18.49; H160 16.36 13.44 20.02; H161 17.69 12.86 19.04; C162 14.05 11.32 19.90; H163 14.69 11.32 20.78; H164 13.22 12.01 20.08; H165 13.61 10.32 19.81; C166 16.76 9.94 19.05; H167 16.65 10.92 19.55; H168 16.92 9.31 19.94; H169 15.81 9.56 18.66"}, {"state": "CH₄", "formula": "CH₄", "bonded_neighbours_Å": {"H1": "C2 1.09"}, "bader_charges_e": {"H1": -0.01, "C2": 0.02}}, {"state": "HF", "formula": "HF", "bonded_neighbours_Å": {"H1": "F2 0.92"}, "bader_charges_e": {"H1": 0.72, "F2": -0.72}}, {"state": "the surface without its Zr atom and 4 F", "formula": "Zr₃₁F₁₂₄", "other_starts_relaxed_by_dft_lie_higher_by_eV": [0.0, 0.06, 0.11, 0.2], "bonded_neighbours_Å": {"F121": "Zr27 1.91", "F129": "Zr24 1.89", "F109": "Zr21 1.89", "Zr24": "F139 1.89, F129 1.89, F114 2.02, F115 2.12, F140 2.15, F120 2.17", "Zr21": "F109 1.89, F137 1.89, F138 2.05, F110 2.08, F112 2.13, F124 2.15", "Zr23": "F144 1.86, F111 2.04, F113 2.07, F116 2.07, F132 2.08, F123 2.09", "Zr26": "F89 2.03, F69 2.04, F120 2.05, F91 2.05, F67 2.09, F131 2.10, F128 2.11", "F116": "Zr23 2.07, Zr7 2.21"}, "gap_eV": {"r²SCAN+rVV10": 5.34, "HSE06-D3(BJ)": 6.87}, "dipole_e_Å": -0.05, "positions_Å": "Zr21 18.72 9.60 18.00; Zr23 11.12 11.19 16.97; Zr24 13.94 15.61 17.89; Zr26 16.74 14.57 15.05; F109 17.22 10.01 19.06; F116 12.07 10.85 15.17; F121 15.20 10.43 16.27; F129 13.27 13.93 18.42"}, {"state": "ZrF(CH₃)₃", "formula": "ZrC₃H₉F", "bonded_neighbours_Å": {"Zr1": "F2 1.91, C3 2.22, C7 2.22, C11 2.22"}, "bader_charges_e": {"Zr1": 2.34, "F2": -0.71, "C3": -0.53, "C7": -0.53, "C11": -0.53}, "homo_lumo_gap_eV": {"r²SCAN+rVV10": 4.76, "HSE06-D3(BJ)": 5.77}, "positions_Å": "Zr1 9.02 8.45 8.95; F2 10.63 7.48 8.62; C3 7.30 7.06 9.21; H4 7.42 6.41 10.08; H5 6.38 7.64 9.35; H6 7.16 6.42 8.33; C7 9.18 9.67 10.79; H8 10.02 10.37 10.75; H9 8.27 10.25 10.93; H10 9.32 9.05 11.69; C11 8.55 9.82 7.27; H12 9.31 10.59 7.15; H13 8.45 9.29 6.32; H14 7.59 10.32 7.47"}, {"state": "ZrF₄", "formula": "ZrF₄", "bonded_neighbours_Å": {"Zr1": "F5 1.90, F3 1.90, F2 1.90, F4 1.90"}, "bader_charges_e": {"Zr1": 2.75, "F5": -0.69}}, {"state": "Al(CH₃)₃", "formula": "AlC₃H₉", "bonded_neighbours_Å": {"Al1": "C2 1.95, C10 1.95, C6 1.95"}, "bader_charges_e": {"Al1": 2.35, "C10": -0.75}}, {"state": "AlF(CH₃)₂", "formula": "AlC₂H₆F", "bonded_neighbours_Å": {"Al1": "F2 1.66, C3 1.94, C7 1.94"}, "bader_charges_e": {"Al1": 2.41, "F2": -0.89, "C7": -0.77}}]}, "run_times": ["r²SCAN+rVV10 relaxation in our DFT code, with the learned potential PET-MAD choosing the steps, 19 runs (155 to 169 atoms): 52 to 306 s each on 16 vCPUs (AMD EPYC, Intel Xeon).", "r²SCAN+rVV10 single point in our DFT code, with a search for lower electronic states, 19 runs (155 to 169 atoms): 105 to 566 s each on 16 vCPUs (AMD EPYC, Intel Xeon).", "search for low forms with the learned potential PET-MAD and D3(BJ), 5 runs (155 to 169 atoms): 1,790 to 3,396 s each on 16 vCPUs (AMD EPYC, Intel Xeon).", "search for low forms with the learned potential PET-MAD and D3(BJ), 5 runs (155 to 169 atoms): 2,880 to 3,748 s each on 32 vCPUs (AMD EPYC).", "rev-vdW-DF2 single point in our DFT code, with a search for lower electronic states, 5 runs (155 to 169 atoms): 51 to 304 s each on 16 vCPUs (AMD EPYC, Intel Xeon).", "RPBE single point in our DFT code, with a search for lower electronic states, 5 runs (155 to 169 atoms): 42 to 117 s each on 16 vCPUs (AMD EPYC, Intel Xeon).", "HSE06-D3(BJ) single point in our DFT code, with a search for lower electronic states, 4 runs (155 to 169 atoms): 21 to 35 s each on one H200.", "ωB97M-V single point in our DFT code, with a search for lower electronic states, 3 runs (160 to 169 atoms): 59 to 77 s each on one H200.", "search for a molecule's low forms with the learned potential OrbMol-v2, 6 runs (2 to 14 atoms): 12 to 23 s each on 8 vCPUs (AMD EPYC, Intel Xeon).", "r²SCAN+rVV10 relaxation of a molecule in our DFT code, with the learned potential OrbMol-v2 choosing the steps, 6 runs (2 to 14 atoms): 12 to 39 s each on 16 vCPUs (AMD EPYC).", "r²SCAN+rVV10 single point of a molecule in our DFT code, with a search for lower electronic states, 6 runs (2 to 14 atoms): 32 to 111 s each on 8 vCPUs (AMD EPYC).", "rev-vdW-DF2 single point of a molecule in our DFT code, with a search for lower electronic states, 6 runs (2 to 14 atoms): 18 to 63 s each on 8 vCPUs (AMD EPYC).", "RPBE single point of a molecule in our DFT code, with a search for lower electronic states, 6 runs (2 to 14 atoms): 9 to 32 s each on 8 vCPUs (AMD EPYC).", "HSE06-D3(BJ) single point of a molecule in our DFT code, with a search for lower electronic states, 4 runs (2 to 13 atoms): 19 to 41 s each on 8 vCPUs (AMD EPYC).", "ωB97M-V single point of a molecule in our DFT code, with a search for lower electronic states, 2 runs (2 to 5 atoms): 66 to 72 s each on 8 vCPUs (AMD EPYC).", "HSE06-D3(BJ) single point in our DFT code, with a search for lower electronic states (155 atoms): 22 s on one H100.", "ωB97M-V single point in our DFT code, with a search for lower electronic states, 2 runs (155 atoms): 62 to 63 s each on one H100.", "HSE06-D3(BJ) single point of a molecule in our DFT code, with a search for lower electronic states, 2 runs (5 to 14 atoms): 10 to 12 s each on one H200.", "ωB97M-V single point of a molecule in our DFT code, with a search for lower electronic states (14 atoms): 26 s on one H100.", "ωB97M-V single point of a molecule in our DFT code, with a search for lower electronic states, 3 runs (5 to 13 atoms): 14 to 19 s each on one H200.", "a run of our DFT code that needed more memory, 2 runs (10 to 13 atoms): 31 to 49 s each on 8 vCPUs (AMD EPYC).", "r²SCAN+rVV10 single point of the bulk crystal in our DFT code, with a search for lower electronic states (30 atoms): 18 s on 16 vCPUs (AMD EPYC).", "rev-vdW-DF2 single point of the bulk crystal in our DFT code, with a search for lower electronic states (30 atoms): 11 s on 16 vCPUs (AMD EPYC).", "RPBE single point of the bulk crystal in our DFT code, with a search for lower electronic states (30 atoms): 10 s on 16 vCPUs (AMD EPYC).", "HSE06-D3(BJ) single point of the bulk crystal in our DFT code, with a search for lower electronic states (30 atoms): 23 s on one H200.", "ωB97M-V single point of the bulk crystal in our DFT code, with a search for lower electronic states (30 atoms): 36 s on one H200."]}